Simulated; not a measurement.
{"formula": "K4Ge2O[B4O8(OH)]2", "space_group": "C2/c", "property": "band gap", "method": {"name": "HSE06, without phonons or spin–orbit coupling, but for the values that name the coupling", "program": "dft"}, "notes": ["Coordinates of k are in the reciprocal axes of the conventional cell."], "structure": {"cell": {"a": 12.112, "b": 6.809, "c": 19.9, "beta": 92.91}, "sites": [["K", "8f", 0.1338, 0.0884, 0.4867], ["K", "8f", 0.1394, 0.3285, 0.2978], ["Ge", "8f", 0.0233, 0.1427, 0.6746], ["H", "8f", 0.1015, 0.4314, 0.9264], ["B", "8f", 0.1072, 0.2016, 0.1143], ["B", "8f", 0.1183, 0.4575, 0.0271], ["B", "8f", 0.1505, 0.4707, 0.6461], ["B", "8f", 0.2042, 0.2248, 0.8502], ["O", "4e", 0, 0.9836, 0.25], ["O", "8f", 0.0296, 0.0362, 0.113], ["O", "8f", 0.0776, 0.3645, 0.1563], ["O", "8f", 0.0944, 0.2859, 0.8496], ["O", "8f", 0.1086, 0.2639, 0.0416], ["O", "8f", 0.1169, 0.473, 0.462], ["O", "8f", 0.1318, 0.3055, 0.6913], ["O", "8f", 0.1392, 0.4013, 0.575], ["O", "8f", 0.2199, 0.1314, 0.1361], ["O", "8f", 0.2306, 0.0326, 0.8412]], "relaxed_in": "r²SCAN", "starting_structure": "a calculated one from the Materials Project"}, "values": {"band_gap_eV": 6.24, "gap_type": "direct", "valence_top_at": "Γ", "conduction_bottom_at": "Γ", "least_direct_gap_eV": 6.24, "band_gap_with_spin_orbit_eV": 6.24}, "ground_state": {"method": "r²SCAN", "program": "dft", "energy_above_hull_meV_per_atom": 0, "band_gap_eV": 5.01, "magnetic_order": "none"}, "notes_on_the_results": {"notes": ["The valence bands are as high at the zone-boundary point k = (0.5, 0.5, 0), to within 0.01 eV.", "Spin–orbit coupling doesn't change the gap in r²SCAN on this structure, and so is taken not to change HSE06's."], "on_the_method": {"known_error": "In our tests on 19 crystals other than halides to which it gave over 6 eV, HSE06 missed the measured gap, mostly an edge of absorption, by 0.65 eV on average, and was usually too narrow."}}, "run_times": {"this_property": ["HSE06 single point with band energies (70 atoms, 9 k-points, bands at 5 k-points): 33 s on 32 vCPUs (AMD EPYC).", "r²SCAN+SOC single point with band energies (70 atoms, 12 k-points, with a search for the band edges over many further k-points): 97 s on 16 vCPUs (AMD EPYC).", "Together these used 43 vCPU-minutes.", "Of these, the runs added for a study of the band edges with spin–orbit coupling (methods run: r²SCAN+SOC) used 26 vCPU-minutes.", "A calculation may also rest on runs that weren't added for it."]}}